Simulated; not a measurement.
{"formula": "CaMnPd6", "space_group": "P4/mmm", "property": "magnetic ground state among collinear orders", "method": {"name": "r²SCAN", "program": "dft", "known_error": "On metals of V to Ni other than oxides and halides in our tests, it told rightly whether a magnet has a net moment or is an antiferromagnet in 82 of 96, made strong magnets' net moments 14% too large on average, and gave moments to 13 of 22 that have no magnetic order. Its competing phases and elements may have used any of our builds. Put on one zero, their energies agreed within 0.13 meV per atom in nine of ten, but about one magnetic run in fifty ended in another state."}, "notes": ["The moments are spins alone, and a site's is that within a sphere whose radius is about 0.4 of its atom's shortest bond.", "A label such as Pd2 counts that element's sites, in the structure's order.", "Plain r²SCAN's moments in the antiferromagnetic metals that we tested were about right where the measured ones are large, but 1 to 2 μB too high where those are about 2 μB or less. Plain r²SCAN also gives moments, small or large, to many metals that have no magnetic order."], "caution": "Some of these results are doubtful; see the notes after them.", "structure": {"cell": {"a": 4.001, "c": 7.998}, "sites": [["Ca", "1a", 0, 0, 0], ["Mn", "1b", 0, 0, 0.5], ["Pd", "1c", 0.5, 0.5, 0], ["Pd", "1d", 0.5, 0.5, 0.5], ["Pd", "4i", 0, 0.5, 0.2661]], "relaxed_in": "r²SCAN", "starting_structure": "a calculated one from the Alexandria database"}, "values": {"magnetic_order": "antiferromagnetic", "kind_of_order_is_decided_in_this_method": true, "net_moment_μB_per_formula_unit": 0.0, "site_moments_μB": {"Mn": [4.2, -4.2], "Pd2": [0.19, -0.19], "Pd3": [0.14, -0.14]}, "list_of_orders": [{"order": "the ground state's order (spins opposed in none of the Mn–Mn pairs at 4.00 Å and all at 8.00 Å)", "energy_meV_per_magnetic_atom": -27}, {"order": "spins opposed in half of the Mn–Mn pairs at 4.00 Å and all at 8.00 Å", "energy_meV_per_magnetic_atom": -11.1}, {"order": "spins opposed in half of the Mn–Mn pairs at 4.00 Å and none at 8.00 Å", "energy_meV_per_magnetic_atom": -2.4}, {"order": "parallel spins", "energy_meV_per_magnetic_atom": 0}, {"order": "spins opposed in all of the Mn–Mn pairs at 4.00 Å and all at 8.00 Å", "energy_meV_per_magnetic_atom": 10.8}]}, "ground_state": {"method": "r²SCAN", "program": "dft", "energy_above_hull_meV_per_atom": 40}, "notes_on_the_results": {"notes": ["By their coarse meshes of k-points, the list's energies can be several meV off.", "Spins are parallel out to 5.66 Å, and opposed in 1/3 of the Mn–Mn pairs at 8.00 Å and in half at 8.94 Å. The spins form alternating (001) layers, 8.0 Å apart.", "This is the lowest state found from six collinear starts. The list's distances and energies, per Mn, are from rougher runs with fewer k-points, on the structure relaxed from parallel spins. With the full k-points, and relaxed only where that promised a gain, this state lies 29 meV per Mn below parallel spins. Relaxing this order promised next to no gain, so its structure is the one to which the parallel start relaxed. The list leaves out further states, from +12.8 up."]}}